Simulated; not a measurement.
{"formula": "La5Pb3C", "space_group": "P6_3/mcm", "property": "Bader charges", "method": {"name": "r²SCAN, with Bader's analysis of the density", "program": "our DFT code", "known_error": "In our tests on over 100 crystals, our DFT code's and VASP's mean charges of an element differed by 0.01 e in the median, and by about 0.3 e at most, in perchlorates, where our DFT code's match a calculation with all the electrons."}, "notes": ["Sites are numbered by element in the order of the structure's list, and are given only where an element's atoms differ by 0.05 e or more.", "A Bader charge is not an oxidation state: in a salt it's usually smaller, and in an alloy it also counts how the atoms share the space.", "Our own script averages the atoms' charges, and gives any maximum of the density on a bond between two like atoms of a non-metal or metalloid to those atoms.", "Electrons between the atoms, as in an electride, count as an atom's unless the density has a maximum there.", "The values leave out spin–orbit coupling."], "caution": "The crystal's structure or ground state is in some doubt; see the notes after the results.", "values": {"mean_charges_e": {"La": 1.39, "Pb": -1.66, "C": -1.98}, "charges_of_unlike_sites_e": {"La1": 1.26, "La2": 1.48}, "mean_basin_volumes_Å3": {"La": 25.6, "Pb": 44.2, "C": 19.7}}, "structure": {"cell": {"a": 9.601, "c": 7.026}, "sites": [["La", "4d", "1/3", "2/3", 0], ["La", "6g", 0.2109, 0, 0.25], ["Pb", "6g", 0.5869, 0, 0.25], ["C", "2b", 0, 0, 0]], "relaxed_in": "r²SCAN", "starting_structure": "a calculated one from the Materials Project"}, "ground_state": {"method": "r²SCAN", "program": "our DFT code", "energy_above_hull_meV_per_atom": 37, "magnetic_order": "ferromagnetic", "kind_of_order_is_decided_in_this_method": false}, "notes_on_the_results": {"notes": ["The remaining notes are on the crystal's structure and ground state.", "The magnetic order is undecided, since a rougher run with opposed spins, which are slight within the atomic spheres, ended near or below parallel spins and wasn't followed up. DFT often gives a metal weak moments that the real one lacks, so this one's may not be real.", "Spin–orbit coupling takes the ground state's density of states at the Fermi level from 0.74 to 0.90 per eV per atom. So large a change may come from a sharp peak, and is then unreliable."]}, "run_times": {"this_property": ["Our DFT code, r²SCAN single point with Bader charges (18 atoms, 175 k-points, spin-polarised): 60 s on 16 vCPUs (AMD EPYC)."]}}